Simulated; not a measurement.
{"formula": "SrNbAsO6", "space_group": "P312", "property": "refractive index and optical absorption", "method": {"name": "r²SCAN by independent particles, moved to HSE06's gap, without excitons, local fields, phonons or spin–orbit coupling", "program": "dft", "known_error": "In our tests on 54 crystals with direct gaps over 1.2 eV, it missed the refractive index measured below the gap by 3% on average, while Abbe numbers were about a quarter too high, and absorption near the edge was often only half the measured."}, "notes": ["The onsets share the error of HSE06's gap. In our tests on 35 oxides of early transition metals to which it gave over 4 eV, HSE06's gap was always wider than the measured one, mostly an edge of absorption, by 1.0 eV on average.", "The remaining notes are on the crystal's structure and ground state.", "The gap in r²SCAN is typically 20 to 30% too narrow, by our tests."], "values": {"refractive_index_at_long_wavelengths": 1.94, "electronic_permittivity": 3.75, "refractive_index_at_589_nm": 1.98, "refractive_index_at_589_nm_by_polarisation": {"across c": 2.03, "along c": 1.88}, "birefringence_at_long_wavelengths": 0.132, "birefringence_at_589_nm": 0.147, "abbe_number": 31, "onset_of_direct_absorption_at_1_per_μm_eV": 4.56, "onset_above_band_gap_eV": 0.54, "onset_of_direct_absorption_at_10_per_μm_eV": 5.11, "direct_absorption_at_589_nm_per_μm": 0, "efficiency_of_an_ideal_solar_cell_0.5_μm_thick_by_direct_absorption_percent": 0.0}, "structure": {"cell": {"a": 5.134, "c": 5.333}, "sites": [["Sr", "1a", 0, 0, 0], ["Nb", "1d", "1/3", "2/3", 0.5], ["As", "1f", "2/3", "1/3", 0.5], ["O", "6l", 0.3944, 0.0215, 0.3022]], "relaxed_in": "r²SCAN", "starting_structure": "a calculated one from the Alexandria database"}, "ground_state": {"method": "r²SCAN", "program": "dft", "energy_above_hull_meV_per_atom": 71, "magnetic_order": "none"}, "notes_on_the_results": {"notes": ["Every transition is moved up by 1.11 eV, which makes the least direct gap 4.04 eV, as in HSE06. The band gap in HSE06 is 4.01 eV, and without phonons nothing is absorbed between the two.", "The transition across r²SCAN's least direct gap, at Γ, is weak: its Kane energy 2|p|²/m is 0.02 eV, as a mean over polarisations (0.00 across c and 0.06 along c). The first transition at that point whose mean Kane energy is 1 eV or more lies 1.17 eV higher.", "Direct absorption that is under 1 per μm, but can still matter in a thick piece, begins at the least direct gap of 4.04 eV.", "Some polarisation reaches 1 per μm at 4.47 eV, and at 4.77 eV all of them do, a spread of 0.30 eV. By axis, it is first reached at 4.47 eV across c and 4.77 eV along c.", "Up to 11 eV, the mean ε₂, smoothed by 0.1 eV, has peaks of 2.9 at 5.4 eV, 4.0 at 6.1 eV, 1.8 at 8.2 eV and 6.0 at 9.7 eV."]}, "run_times": {"this_property": ["HSE06 single point with band energies (9 atoms, 81 k-points, bands at 4 k-points): 15 s on 16 vCPUs (AMD EPYC).", "r²SCAN single point with independent-particle optics (9 atoms, 150 k-points, 75-point k-mesh for the optics, 74 bands, k·p interpolation between the k-points): 32 s on 4 vCPUs (AMD EPYC).", "r²SCAN single point with independent-particle optics (9 atoms, 150 k-points, 1 k-point for the optics, 25 empty bands): 14 s on 4 vCPUs (AMD EPYC).", "Together these used 7.1 vCPU-minutes."]}}